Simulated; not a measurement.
{"formula": "YO(NO3)", "space_group": "Aem2", "property": "band gap", "method": {"name": "HSE06, without phonons or spin–orbit coupling, but for the values that name the coupling", "program": "dft", "known_error": "In our tests on crystals other than halides to which it gave 4 to 6 eV, HSE06 missed 14 measured band gaps by 0.4 eV on average, nearly always too narrow, and 28 edges of absorption by as much, either way."}, "notes": ["HSE06's band edges were sought on its k-mesh, at points where the ground state's bands lie at or near their edges, and where its own levels pointed to a narrower gap. So a place that symmetry doesn't fix is usually taken from those bands, and is only rough.", "Coordinates of k are in the reciprocal axes of the conventional cell."], "values": {"band_gap_eV": 4.65, "gap_type": "indirect", "valence_top_at": "near k = (0, 0, 0.57)", "conduction_bottom_at": "zone-boundary point k = (0.5, 0, 1)", "least_direct_gap_eV": 4.86, "least_direct_gap_at": "zone-boundary point k = (0.5, 0, 1)", "band_gap_with_spin_orbit_eV": 4.65}, "structure": {"cell": {"a": 9.506, "b": 5.438, "c": 5.556}, "sites": [["Y", "4c", 0.119, 0.25, 0], ["N", "4c", 0.3471, 0.25, 0.3724], ["O", "4a", 0, 0, 0.2408], ["O", "4c", 0.452, 0.25, 0.489], ["O", "8d", 0.2851, 0.0518, 0.3019]], "relaxed_in": "r²SCAN+rVV10", "starting_structure": "a calculated one from the Alexandria database"}, "ground_state": {"method": "r²SCAN+rVV10", "program": "dft", "energy_above_hull_meV_per_atom": 34, "band_gap_eV": 3.37, "magnetic_order": "none"}, "notes_on_the_results": {"notes": ["Spin–orbit coupling doesn't change the gap in r²SCAN on this structure, and so is taken not to change HSE06's.", "The remaining notes are on the crystal's structure and ground state.", "The crystal lies 34 meV per atom above another structure of this formula, one from Alexandria in space group Pcca."]}, "run_times": {"this_property": ["HSE06 single point with band energies (12 atoms, 36 k-points, bands at 5 k-points): 15 s on 16 vCPUs (AMD EPYC).", "r²SCAN single point, 2 runs (12 atoms): 9 s (64 k-points) and 19 s (256 k-points) on 4 vCPUs (AMD EPYC).", "r²SCAN single point with band energies, 2 runs (12 atoms, 64 k-points): 10 s (bands at 23 k-points) and 17 s (bands at 98 k-points) on 4 vCPUs (AMD EPYC).", "r²SCAN+SOC single point with band energies (12 atoms, 64 k-points, with a search for the band edges over many further k-points): 18 s on 16 vCPUs (AMD EPYC).", "Together these used 12 vCPU-minutes.", "Of these, the runs added for a study of the band edges with spin–orbit coupling (methods run: r²SCAN, r²SCAN+SOC) used 8.5 vCPU-minutes.", "A calculation may also rest on runs that weren't added for it."]}}